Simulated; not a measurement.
{"formula": "FePd2Pt", "space_group": "P2_1/m", "property": "orbital make-up of the electronic states", "method": {"name": "r²SCAN, with Löwdin's projections of the states", "program": "our DFT code", "known_error": "In our tests on 61 crystals, our DFT code and VASP agreed within 0.05 eV on a centre and 1 point on a share nine times in ten, but another choice of orbitals often changes a share by 10 to 60% of itself, and typically moves a centre by 0.1 eV, or by 0.3 for an early metal's d and 0.7 for a metal's p."}, "notes": ["Our DFT code projects the states on free atoms' orbitals, made orthogonal by Löwdin's method, and our own script averages over energy, so counts and shares are approximate.", "A shell's centre is the mean energy of the middle 80% of its filled states, over all its element's atoms, and its marks are the means around their 10% and 90% points. Its count includes its share of the bonds, so a formally empty shell has one too.", "Energies are from the Fermi level, and states are counted down to −12 eV. A shell may have gaps between its marks, so its centre is a mean and needn't be a level. Weight in a distant band can pull a mark far out, and the centre too.", "Densities of states are of both spins, and are converged to about 5%, except beside narrow peaks and in dips. Those at the Fermi level are averaged over about 0.1 eV, so beside a steep edge they take in its tail.", "The rest of the states lies in shells that aren't named, such as most elements' outer s, or in no orbital, as between the atoms. Most metals' empty p shells aren't projected on, so their neighbours' counts and shares take in part of that weight.", "These states are calculated without spin–orbit coupling, which would split Pt 5d.", "The remaining notes are on the crystal's structure and ground state.", "r²SCAN puts the magnetic metals Cr, Fe and Co too low in energy beside many of their compounds, so one that has been made can seem unstable, most of all where that element is among its competing phases.", "r²SCAN can give a metal moments that are too large, or that the real one lacks, and can choose the wrong order."], "structure": {"cell": {"a": 5.454, "b": 3.871, "c": 5.51, "beta": 93.41}, "sites": [["Fe", "2e", 0.1454, 0.25, 0.3581], ["Pd", "2e", 0.1127, 0.25, 0.8602], ["Pd", "2e", 0.6229, 0.25, 0.8768], ["Pt", "2e", 0.6521, 0.25, 0.3903]], "relaxed_in": "r²SCAN", "starting_structure": "a calculated one from the Alexandria database"}, "values": {"filled_shells": {"Fe 3d": {"electrons_per_atom": 6.4, "centre_eV": -4.0, "lower_mark_eV": -5.7, "upper_mark_eV": -1.3}, "Pd 4d": {"electrons_per_atom": 9.3, "centre_eV": -2.97, "lower_mark_eV": -5.2, "upper_mark_eV": -0.9}, "Pt 5d": {"electrons_per_atom": 9.0, "centre_eV": -3.42, "lower_mark_eV": -5.6, "upper_mark_eV": -1.1}}, "states_at_the_fermi_level_per_eV_per_atom": 0.56, "mean_states_per_eV_per_atom_in_ranges_from_the_fermi_level": {"−1.5 to 0 eV": 1.13, "−0.3 to 0 eV": 0.55, "0 to 0.3 eV": 0.61, "0 to 1.5 eV": 0.87}, "shares_at_the_fermi_level_percent": {"Pd 4d": 33, "Fe 3d": 31, "Pt 5d": 15, "the rest": 21}, "states_at_the_fermi_level_per_eV_per_atom_of_its_element": {"Fe 3d": 0.69, "Pd 4d": 0.37, "Pt 5d": 0.34}}, "ground_state": {"method": "r²SCAN", "program": "our DFT code", "energy_above_hull_meV_per_atom": 6, "magnetic_order": "ferromagnetic"}, "notes_on_the_results": {"notes": ["Within 1.5 eV of the Fermi level the density of states, per eV and atom and averaged over about 0.1 eV, is highest (1.62) at −1.00 eV. Within 1.5 eV of the Fermi level it is lowest (0.49) at the upper end of that range."]}, "run_times": {"this_property": ["Our DFT code, r²SCAN single point with density of states (8 atoms, 441 k-points, 2,448-point k-mesh for the density of states, spin-polarised): 2.6 min on 16 vCPUs (Intel Xeon)."]}}